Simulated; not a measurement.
{"formula": "PdC10N2H10Cl6", "space_group": "P-1", "property": "band gap", "method": {"name": "HSE06, without phonons or spin–orbit coupling, but for the values that name the coupling", "program": "dft", "known_error": ""}, "notes": ["If this gap lies between the filled and the empty d levels of Pd, excitations within that shell can absorb light far below it.", "Coordinates of k are in the reciprocal axes of the conventional cell."], "structure": {"cell": {"a": 6.833, "b": 7.185, "c": 8.582, "alpha": 111.91, "beta": 93.11, "gamma": 95.44}, "sites": [["N", "2i", 0.2151, 0.647, 0.2304], ["H", "2i", 0.0905, 0.6232, 0.4372], ["H", "2i", 0.175, 0.9945, 0.6106], ["H", "2i", 0.1773, 0.4944, 0.1605], ["H", "2i", 0.346, 0.6771, 0.0289], ["H", "2i", 0.4361, 0.0528, 0.1812], ["Pd", "1a", 0, 0, 0], ["C", "2i", 0.1652, 0.7266, 0.3888], ["C", "2i", 0.2098, 0.9305, 0.481], ["C", "2i", 0.3025, 0.0493, 0.4034], ["C", "2i", 0.3119, 0.7571, 0.1564], ["C", "2i", 0.3579, 0.9633, 0.2407], ["Cl", "2i", 0.1085, 0.7347, 0.7842], ["Cl", "2i", 0.2124, 0.2272, 0.936], ["Cl", "2i", 0.3479, 0.3059, 0.5117]], "relaxed_in": "r²SCAN+rVV10", "starting_structure": "a measured one from the Crystallography Open Database"}, "values": {"band_gap_eV": 3.43, "gap_type": "indirect", "valence_top_at": "zone-boundary point k = (0.5, 0, −0.5)", "conduction_bottom_at": "zone-boundary point k = (0.5, −0.5, 0)", "least_direct_gap_eV": 3.48, "least_direct_gap_at": "zone-boundary point k = (0.5, −0.5, 0)", "band_gap_with_spin_orbit_eV": 3.36}, "ground_state": {"method": "r²SCAN+rVV10", "program": "dft", "energy_above_hull_meV_per_atom": 200, "band_gap_eV": 2.08, "magnetic_order": "none"}, "notes_on_the_results": {"notes": ["The gap with spin–orbit coupling is HSE06's, less the 0.07 eV that the coupling takes from the gap in r²SCAN on this structure."]}, "run_times": {"this_property": ["HSE06 single point with band energies (29 atoms, 32 k-points, bands at 5 k-points): 34 s on 32 vCPUs (Intel Xeon).", "r²SCAN single point, 2 runs (29 atoms): 5 s (32 k-points) and 13 s (120 k-points) on 16 vCPUs (AMD EPYC).", "r²SCAN single point with band energies, 2 runs (29 atoms, 32 k-points): 9 s (bands at 29 k-points) and 13 s (bands at 126 k-points) on 16 vCPUs (AMD EPYC).", "r²SCAN+SOC single point with band energies (29 atoms, 32 k-points, with a search for the band edges over many further k-points): 13 s on 16 vCPUs (AMD EPYC).", "Together these used 32 vCPU-minutes.", "Of these, the runs added for a study of the band edges with spin–orbit coupling (methods run: r²SCAN, r²SCAN+SOC) used 14 vCPU-minutes.", "A calculation may also rest on runs that weren't added for it."]}}